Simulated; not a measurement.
{"formula": "Sr2MnS2F2", "space_group": "P-4m2", "property": "orbital make-up of the electronic states", "method": {"name": "r²SCAN, with Löwdin's projections of the states", "program": "our DFT code", "known_error": "In our tests on 61 crystals, our DFT code and VASP agreed within 0.05 eV on a centre and 1 point on a share nine times in ten, but another choice of orbitals often changes a share by 10 to 60% of itself, and typically moves a centre by 0.1 eV, or by 0.3 for an early metal's d and 0.7 for a metal's p."}, "notes": ["Our DFT code projects the states on free atoms' orbitals, made orthogonal by Löwdin's method, and our own script averages over energy, so counts and shares are approximate.", "A shell's centre is the mean energy of the middle 80% of its filled states, over all its element's atoms, and its marks are the means around their 10% and 90% points. Its count includes its share of the bonds, so a formally empty shell has one too.", "What a shell has below the lowest energy that is counted, as in the 2s bands of N, O and F, is left out, so its count can be short.", "Energies are from the valence-band top, and states are counted down to −12 eV. A shell may have gaps between its marks, so its centre is a mean and needn't be a level. Weight in a distant band can pull a mark far out, and the centre too.", "The shares of the highest filled and the lowest empty state are means over any states that are degenerate with them. Those within 0.3 eV can differ, since a flatter band nearby can outweigh that state.", "The rest of the states lies in shells that aren't named, such as most elements' outer s, or in no orbital, as between the atoms. Most metals' empty p shells aren't projected on, so their neighbours' counts and shares take in part of that weight.", "The empty d shell of Sr is projected on for the shares, and not for the counts.", "The d shell of Sr is wide enough to take in part of the neighbours' states, so its weight in the filled states can be too high.", "The remaining notes are on the crystal's structure and ground state.", "r²SCAN can choose the wrong magnetic order, or give one to a crystal that really has none."], "caution": "The crystal's structure or ground state is in some doubt; see the notes after the results.", "values": {"filled_shells": {"Mn 3d": {"electrons_per_atom": 5.4, "centre_eV": -2.05, "lower_mark_eV": -3.2, "upper_mark_eV": -0.3}, "S 3p": {"electrons_per_atom": 5.3, "centre_eV": -1.82, "lower_mark_eV": -3.4, "upper_mark_eV": -0.3}, "F 2p": {"electrons_per_atom": 5.8, "centre_eV": -4.73, "lower_mark_eV": -5.3, "upper_mark_eV": -4.0}}, "shares_within_0.3_eV_of_the_valence_band_top_percent": {"S 3p": 59, "Mn 3d": 31, "Sr 4d": 6, "F 2p": 1, "the rest": 3}, "shares_within_0.3_eV_of_the_conduction_band_bottom_percent": {"Mn 3d": 66, "Sr 4d": 14, "S 3p": 3, "F 2p": 1, "the rest": 16}, "shares_of_the_highest_filled_state_percent": {"S 3p": 77, "Mn 3d": 14, "Sr 4d": 8}, "shares_of_the_lowest_empty_state_percent": {"Mn 3d": 63, "Sr 4d": 13, "the rest": 23}}, "structure": {"cell": {"a": 3.922, "c": 8.894}, "sites": [["Sr", "2g", 0, 0.5, 0.3348], ["Mn", "1a", 0, 0, 0], ["S", "2g", 0, 0.5, 0.8374], ["F", "1c", 0.5, 0.5, 0.5], ["F", "1d", 0, 0, 0.5]], "relaxed_in": "r²SCAN", "starting_structure": "a calculated one from the Open Quantum Materials Database"}, "ground_state": {"method": "r²SCAN", "program": "our DFT code", "energy_above_hull_meV_per_atom": 22, "magnetic_order": "antiferromagnetic"}, "notes_on_the_results": {"notes": ["The remaining notes are on the crystal's structure and ground state.", "Without a U, the gap in r²SCAN of a compound with moments on an open d shell can be several times too narrow."]}, "run_times": {"this_property": ["Our DFT code, r²SCAN single point with density of states, 2 runs (14 atoms, 5×5×5 k-mesh, 11×11×11 k-mesh for the density of states, spin-polarised): 62 to 77 s each on 16 vCPUs (AMD EPYC).", "Of these, the runs added for the analysis of the shells (methods run: r²SCAN) used 21 vCPU-minutes.", "Of these, the runs added for the analysis of the band edges (methods run: r²SCAN) used 17 vCPU-minutes.", "A calculation may also rest on runs that weren't added for it."]}}